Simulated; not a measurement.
{"formula": "Ba3Bi5", "space_group": "Fdd2", "property": "Bader charges", "method": {"name": "r²SCAN+rVV10, with Bader's analysis of the density", "program": "our DFT code", "known_error": "In our tests on over 100 crystals, our DFT code's and VASP's mean charges of an element differed by 0.01 e in the median, and by about 0.3 e at most, in perchlorates, where our DFT code's match a calculation with all the electrons."}, "notes": ["Sites are numbered by element in the order of the structure's list, and are given only where an element's atoms differ by 0.05 e or more.", "A Bader charge is not an oxidation state: in a salt it's usually smaller, and in an alloy it also counts how the atoms share the space.", "Our own script averages the atoms' charges, and gives any maximum of the density on a bond between two like atoms of a non-metal or metalloid to those atoms.", "Electrons between the atoms, as in an electride, count as an atom's unless the density has a maximum there.", "The values leave out spin–orbit coupling."], "values": {"mean_charges_e": {"Ba": 1.26, "Bi": -0.76}, "charges_of_unlike_sites_e": {"Bi1": -0.91, "Bi2": -0.78, "Bi3": -0.65}, "mean_basin_volumes_Å3": {"Ba": 30.6, "Bi": 43.5}}, "structure": {"cell": {"a": 7.11, "b": 21.784, "c": 15.981}, "sites": [["Ba", "8a", 0, 0, 0], ["Ba", "16b", 0.0331, 0.1673, 0.5124], ["Bi", "8a", 0, 0, 0.4416], ["Bi", "16b", 0.0274, 0.1598, 0.0887], ["Bi", "16b", 0.0893, 0.1948, 0.9025]], "relaxed_in": "r²SCAN+rVV10", "starting_structure": "a calculated one from the Alexandria database"}, "ground_state": {"method": "r²SCAN+rVV10", "program": "our DFT code", "energy_above_hull_meV_per_atom": 2, "magnetic_order": "none"}, "run_times": {"this_property": ["Our DFT code, r²SCAN+rVV10 single point with Bader charges (16 atoms, 192 k-points): 48 s on 16 vCPUs (AMD EPYC)."]}}